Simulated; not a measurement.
{"formula": "Cr3Ta8O24", "space_group": "Pmm2", "property": "relaxed structure and formation energy", "method": {"name": "r²SCAN+U (U = 1 eV on Cr)", "program": "dft", "known_error": "On oxides and halides with a U in our tests, it missed measured formation enthalpies by 0.03 eV per atom and volumes by 1% on average. Its competing phases and elements may have used any of our builds. Put on one zero, their energies agreed within 0.13 meV per atom in nine of ten, but about one magnetic run in fifty ended in another state."}, "notes": ["A learned potential took the relaxation's first steps, and DFT finished it. No distortion of lower symmetry was looked for, except any that an order of spins or orbitals brings, so the crystal may be unstable against one.", "The values with spin–orbit coupling rest on a further run, with no atom moved and the spins started along c. All the others leave it out.", "The hull is built from a list of measured and predicted phases of these elements, in the same method. Most of those were relaxed by a learned potential and then loosely by DFT, which in a few left the potential's cell as it was.", "The energies of the metals with a U, and of O₂, F₂ and Cl₂, each have a shift that is fitted to measured formation enthalpies.", "The states at the Fermi level are averaged over about 0.1 eV.", "A label such as Cr1 counts that element's sites, in the structure's order.", "The formation energy is relative to Cr's fitted energy, bcc Ta and O₂'s fitted energy.", "r²SCAN+U can choose the wrong magnetic order, or give one to a crystal that really has none."], "caution": "Some of these results are doubtful; see the notes after them.", "values": {"formation_energy_eV_per_atom": -2.967, "energy_above_hull_meV_per_atom": 51, "band_gap_eV": 0.0, "states_at_fermi_level_per_eV_per_atom": 0.04, "unenhanced_sommerfeld_coefficient_mJ_per_K2_per_mol_of_atoms": 0.09, "density_g_per_cm3": 8.13, "volume_Å3_per_atom": 11.6, "magnetic_order": "ferrimagnetic", "kind_of_order_is_decided_in_this_method": false, "net_moment_μB_per_formula_unit": 2.97, "formation_energy_with_spin_orbit_eV_per_atom": -2.964, "band_gap_with_spin_orbit_eV": 0.0, "states_at_fermi_level_with_spin_orbit_per_eV_per_atom": 0.04, "dimensions_of_bonding": 3, "is_polar": true, "nearest_neighbours_Å": {"Ta–O": 1.81, "Cr–O": 1.91}, "neighbours": {"Cr1 and Cr3": "6 O at 1.96 to 2.06 Å [CrO₆ octahedron, angles 79 to 100°]", "Cr2": "6 O (2 at 1.91, 2 at 2.03 and 2 at 2.05 Å) [CrO₆ octahedron, angles 81 to 98°]", "Ta1, Ta2, Ta3, Ta4, Ta5 and Ta8": "6 O at 1.87 to 2.08 Å [TaO₆ octahedron, uneven bonds, angles 79 to 99°]", "Ta6 and Ta7": "6 O (2 at 1.81 and 4 at 2.05 to 2.23 Å, the nearest two 89 to 105° apart) [TaO₆ octahedron, uneven bonds, angles 72 to 105°]", "O1 and O9": "2 Ta at 1.97 to 2.06 Å and 1 Cr at 2.02 to 2.04 Å", "O2, O3, O7, O8 and O12": "2 Ta at 1.95 to 2.05 Å and 1 Cr at 2.02 to 2.06 Å", "O4 and O10": "1 Ta at 1.81 Å and 1 Cr at 1.91 to 1.96 Å (Ta–O–Cr 95 to 145°)", "O5": "2 Ta at 1.87 and 1.94 Å (147° apart)", "O6 and O11": "3 Ta at 2.00 to 2.23 Å"}, "shortest_distances_of_other_pairs_Å": {"Cr–Ta": 2.79, "Ta–Ta": 3.04}, "lowest_mixture_of_other_formulas": [{"formula": "Ta2O5", "space_group": "C2/c", "share_of_atoms": 0.533, "formation_energy_eV_per_atom": -3.196, "structure_is_by_analogy": true}, {"formula": "CrTaO4", "space_group": "I4_1md", "share_of_atoms": 0.457, "formation_energy_eV_per_atom": -2.875, "structure_is_from": "the Materials Project"}, {"formula": "Cr", "share_of_atoms": 0.009}], "energy_above_that_mixture_meV_per_atom": 51}, "structure": {"cell": {"a": 6.675, "b": 6.674, "c": 9.111}, "sites": [["Cr", "1a", 0, 0, 0], ["Cr", "1b", 0, 0.5, 0.4947], ["Cr", "1c", 0.5, 0, 0.5003], ["Ta", "1a", 0, 0, 0.3335], ["Ta", "1a", 0, 0, 0.6669], ["Ta", "1b", 0, 0.5, 0.162], ["Ta", "1b", 0, 0.5, 0.8275], ["Ta", "1c", 0.5, 0, 0.1691], ["Ta", "1c", 0.5, 0, 0.8066], ["Ta", "1d", 0.5, 0.5, 0.3629], ["Ta", "1d", 0.5, 0.5, 0.9902], ["O", "2e", 0.1946, 0, 0.4986], ["O", "2e", 0.195, 0, 0.8309], ["O", "2e", 0.1983, 0, 0.168], ["O", "2f", 0.2853, 0.5, 0.484], ["O", "2f", 0.2876, 0.5, 0.8557], ["O", "2f", 0.3022, 0.5, 0.1665], ["O", "2g", 0, 0.2988, 0.3279], ["O", "2g", 0, 0.301, 0.6659], ["O", "2g", 0, 0.3025, 0.0017], ["O", "2h", 0.5, 0.1898, 0.6641], ["O", "2h", 0.5, 0.1968, 0.0038], ["O", "2h", 0.5, 0.197, 0.3265]], "relaxed_in": "r²SCAN+U (U = 1 eV on Cr)", "before_relaxation": {"source": "a calculated one from the Materials Project", "space_group": "Pmm2", "cell": {"a": 6.771, "b": 6.777, "c": 9.222}, "sites": [["Cr", "1a", 0, 0, 0], ["Cr", "1b", 0, 0.5, 0.4954], ["Cr", "1c", 0.5, 0, 0.4998], ["Ta", "1a", 0, 0, 0.3328], ["Ta", "1a", 0, 0, 0.6681], ["Ta", "1b", 0, 0.5, 0.1625], ["Ta", "1b", 0, 0.5, 0.8284], ["Ta", "1c", 0.5, 0, 0.1694], ["Ta", "1c", 0.5, 0, 0.8065], ["Ta", "1d", 0.5, 0.5, 0.3607], ["Ta", "1d", 0.5, 0.5, 0.988], ["O", "2e", 0.1914, 0, 0.4986], ["O", "2e", 0.1962, 0, 0.8272], ["O", "2e", 0.1997, 0, 0.1722], ["O", "2f", 0.2872, 0.5, 0.483], ["O", "2f", 0.2888, 0.5, 0.8527], ["O", "2f", 0.302, 0.5, 0.1638], ["O", "2g", 0, 0.2988, 0.3266], ["O", "2g", 0, 0.3011, 0.6681], ["O", "2g", 0, 0.3083, 0.0007], ["O", "2h", 0.5, 0.1903, 0.6653], ["O", "2h", 0.5, 0.1968, 0.0037], ["O", "2h", 0.5, 0.1979, 0.3251]]}}, "notes_on_the_results": {"notes": ["Through its 6 O, Cr1 shares edges with 2 Ta, and corners with 8 Ta. Through their 6 O, Cr2 and Cr3 each share edges with 2 Ta, and corners with 6 Ta. Through its 6 O, each Ta shares edges with 0 to 1 Cr and 1 Ta, and corners with 0 to 4 Cr and 4 to 8 Ta (Ta–O–Ta 123 to 147°).", "No other structure of this formula was found to lie lower.", "The lowest calculated mixture of competing phases rests on the fitted energy of Cr, with which that metal's compounds are usually off by 0.1 eV for each of its atoms, and seldom by over 0.3. Alloys and other metal-rich compounds of Cr are left out in r²SCAN+U, and one of them might lower the mixture.", "The magnetic order is undecided, since the lowest states are too close to rank with confidence.", "Occupations of the d shells' natural orbitals, out of 1 for each spin, with U = 1 eV on Cr: Cr1, majority 0.98 × 2, 0.97, 0.46, 0.28 and minority 0.21, 0.19, 0.08, 0.07 × 2; Cr2, majority 0.98, 0.97 × 2, 0.31, 0.27 and minority 0.25, 0.21, 0.11, 0.09, 0.07; Cr3, majority 0.98 × 2, 0.97, 0.41, 0.32 and minority 0.24, 0.18, 0.08 × 2, 0.07.", "The electrons with a U may settle in several states, and this is the lowest that a search found in this cell.", "Its Fermi level lies about 0.6 eV above a gap of about 1.3 eV, with 1 electron between them for every 35 atoms.", "The crystal comes out as a metal with its U, which suits insulators: a U favours moments, and an order of charges or orbitals that would open a gap can be missed."]}, "run_times": {"relaxation_and_ground_state": ["The learned potential PET-OMat, first guess at the structure, which DFT may not use (35 atoms): 13 s on 4 vCPUs (AMD EPYC).", "r²SCAN+U single point, 25 runs: from 29 s (35 atoms, 18 k-points, spin-polarised, light settings) to 14 min (35 atoms, 240 k-points, spin-polarised) on 4 vCPUs, summing to 68 min.", "r²SCAN+U single point, 5 runs (spin-polarised): from 30 s (35 atoms, 64 k-points, light settings) to 2.8 min (70 atoms, 120 k-points) on 16 vCPUs, summing to 7.6 min.", "r²SCAN+U single point, 4 runs (70 atoms, spin-polarised, light settings): from 5 s to 6 s (both of those: 32 k-points) on one H100 GPU, summing to 22 s.", "r²SCAN+U search for the lowest filling of the orbitals, 2 runs (35 atoms, 8 k-points, spin-polarised, light settings): 41 s to 2.5 min each on 4 vCPUs (Intel Xeon 6975P-C).", "r²SCAN+U relaxation (35 atoms, 96 k-points, spin-polarised, 7 steps): 80 s on 16 vCPUs (AMD EPYC 9R45).", "r²SCAN+U relaxation, 2 runs (spin-polarised): 7 s (35 atoms, 96 k-points, 6 steps) and 10 s (70 atoms, 50 k-points, 5 steps) on one H100 GPU.", "r²SCAN+U single point with band energies (35 atoms, 240 k-points, bands at 126 k-points, spin-polarised): 9 s on one H100 GPU.", "r²SCAN+U single point with density of states (35 atoms, 54 k-points, 432-point k-mesh for the density of states, spin-polarised): 1.9 min on 16 vCPUs (AMD EPYC).", "r²SCAN+U+SOC single point with density of states (35 atoms, 54 k-points, 432-point k-mesh for the density of states): 8.8 min on 32 vCPUs (AMD EPYC).", "Together these used 12 vCPU-hours and 48 s of an H100."]}}